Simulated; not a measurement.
{"formula": "La3YPd12", "space_group": "P4/mmm", "property": "plasma frequency and Fermi velocity", "method": {"name": "r²SCAN", "program": "The DFT code and BoltzTraP2 26.3.1", "known_error": "In our tests on 28 metals, its plasma frequencies missed the measured ones by 13% in the median and were mostly too high, most of all in the magnets Fe and FeSn, at 1.7 and 2.6 times the measured."}, "notes": ["BoltzTraP2 interpolated the bands from 198 irreducible k-points. The sums over the Fermi surface are at 300 K, without spin–orbit coupling. The plasma frequency is Drude's, unscreened. All electrons are taken to have one mean free path λ, which isn't calculated. Correlations that make electrons heavier are left out."], "values": {"plasma_frequency_eV": 4.22, "rms_fermi_velocity_1e5_m_per_s": 7.18, "resistivity_times_mean_free_path_1e-16_ohm_m2": 20.3, "lowest_plasma_frequency_eV": 4.19, "highest_plasma_frequency_eV": 4.28, "resistivity_times_mean_free_path_along_best_axis_1e-16_ohm_m2": 19.6, "resistivity_times_mean_free_path_along_worst_axis_1e-16_ohm_m2": 22.0}, "structure": {"cell": {"a": 4.177, "c": 16.679}, "sites": [["La", "1a", 0, 0, 0], ["La", "2g", 0, 0, 0.2544], ["Y", "1b", 0, 0, 0.5], ["Pd", "1c", 0.5, 0.5, 0], ["Pd", "1d", 0.5, 0.5, 0.5], ["Pd", "2h", 0.5, 0.5, 0.2529], ["Pd", "4i", 0, 0.5, 0.1265], ["Pd", "4i", 0, 0.5, 0.3801]], "relaxed_in": "r²SCAN", "starting_structure": "a calculated one from the Alexandria database"}, "ground_state": {"method": "r²SCAN", "program": "dft", "energy_above_hull_meV_per_atom": 1, "magnetic_order": "none"}, "notes_on_the_results": {"notes": ["The plasma frequency is 4.19 eV in the ab plane and 4.28 along c, with a root mean square of 4.22. On their own k-mesh, these sums have 0.24 states per eV and atom at the Fermi level.", "The resistivity times λ is 19.6 × 10⁻¹⁶ Ω m² in the ab plane and 22.0 along c, with a harmonic mean of 20.3."]}, "run_times": {"this_property": ["r²SCAN single point with band energies, 5 runs (16 atoms, 196 k-points): from 10 s (bands at 40 k-points) to 62 s (bands at 198 k-points) on 16 vCPUs, summing to 3.1 min.", "BoltzTraP2, band interpolation and Boltzmann transport, 3 runs (16 atoms, 9 bands): from 12 s (198 irreducible k-points) to 18 s (40 irreducible k-points) on 4 vCPUs (AMD EPYC), summing to 44 s.", "Together these used 53 vCPU-minutes."]}}